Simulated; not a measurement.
{"formula": "Ir6CuGa5", "space_group": "Cmmm", "property": "electric field gradients and quadrupole couplings", "method": {"name": "r²SCAN", "program": "dft", "known_error": "These runs use's own PAW data, which differ from the ground state's."}, "notes": ["The gradients are for atoms at rest. Vzz is the tensor's principal value of largest size. A coupling is the size of eQVzz/h, for the isotope's tabulated quadrupole moment Q (Stone, IAEA, INDC(NDS)-0833, 2021). A site's number counts its element's sites in the structure's order.", "Spin–orbit coupling is left out, which can move the gradients at and beside Ir. In our tests it moved some heavy elements' by next to nothing, and Bi's in Bi₂Se₃ by over half."], "caution": "Some of these results are doubtful; see the notes after them.", "values": {"sites": {"Ir1": {"Vzz_1e21_V_per_m2": 5.82, "asymmetry": 0.51, "Vzz_axis": "along b", "isotope": "191Ir", "quadrupole_coupling_size_MHz": 115, "highest_NQR_line_MHz": 59.9}, "Ir2": {"Vzz_1e21_V_per_m2": -4.8, "asymmetry": 0.41, "Vzz_axis": "along its bonds to Cu and Ga", "isotope": "191Ir", "quadrupole_coupling_size_MHz": 94.7, "highest_NQR_line_MHz": 48.7}, "Cu": {"Vzz_1e21_V_per_m2": null}, "Ga1": {"Vzz_1e21_V_per_m2": 3.03, "asymmetry": 0.27, "isotope": "69Ga", "quadrupole_coupling_size_MHz": 12.5, "highest_NQR_line_MHz": 6.34}, "Ga2": {"Vzz_1e21_V_per_m2": 0.96, "asymmetry": 0.43, "isotope": "69Ga", "quadrupole_coupling_size_MHz": 3.96, "highest_NQR_line_MHz": 2.04}, "Ga3": {"Vzz_1e21_V_per_m2": 0.92, "asymmetry": 0.97, "isotope": "69Ga", "quadrupole_coupling_size_MHz": 3.82, "highest_NQR_line_MHz": 2.19}}}, "structure": {"cell": {"a": 4.251, "b": 12.77, "c": 6.025}, "sites": [["Ir", "4k", 0, 0, 0.2557], ["Ir", "8n", 0, 0.3313, 0.249], ["Cu", "2b", 0.5, 0, 0], ["Ga", "2c", 0.5, 0, 0.5], ["Ga", "4i", 0, 0.161, 0], ["Ga", "4j", 0, 0.1676, 0.5]], "relaxed_in": "r²SCAN", "starting_structure": "a guess, made by putting other elements into another crystal's structure, and relaxing or resizing it with learned potentials"}, "ground_state": {"method": "r²SCAN", "program": "dft", "energy_above_hull_meV_per_atom": 0, "magnetic_order": "none"}, "notes_on_the_results": {"notes": ["In 10²¹ V/m², Vzz comes out as −0.21 (asymmetry 0.70) at Cu. That isn't given as a value, since it changes much with the k-points.", "By Löwdin's projections in the DFT code, Ir1's d orbitals hold 8.17 electrons, and dxy + dx²−y² − (dxz + dyz)/2 − dz² is +0.05, with z along the axis of Vzz; Ir2's d orbitals hold 8.16 electrons, and dxy + dx²−y² − (dxz + dyz)/2 − dz² is −0.03, with z along the axis of Vzz. These counts move charge from anions to cations, so they compare only between sites with like neighbours, and to about 0.03 electron. A positive imbalance makes Vzz more positive, but uneven p orbitals, which aren't counted, often outweigh it.", "The gradient at Ir1 and Ir2 is less sure than the known error says.", "At Ga1, Ga2 and Ga3, a coarser mesh of k-points may change the gradient by up to a quarter, or by 0.04 × 10²¹ V/m² where it is small.", "Where the asymmetry is near 1, Vzz's sign and axis say little."]}, "run_times": {"this_property": ["r²SCAN single point with electric field gradients (12 atoms, 1,152 k-points): 2.9 min on 4 vCPUs (Intel Xeon).", "r²SCAN single point with electric field gradients on a coarser k-mesh as a check (12 atoms, 540 k-points): 18 s on 4 vCPUs (AMD EPYC).", "r²SCAN single point (12 atoms, 540 k-points): 60 s on 4 vCPUs (AMD EPYC).", "Together these used 17 vCPU-minutes."]}}